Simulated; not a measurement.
{"formula": "Y2RuAg2", "space_group": "I4/mmm", "property": "electric field gradients and quadrupole couplings", "method": {"name": "r²SCAN", "program": "dft", "known_error": "In our tests on 74 crystals, 83 quadrupole couplings of various elements lay typically 10% from the measured ones, and within 25% four times in five, though small ones can be far off."}, "notes": ["The gradients are for atoms at rest. Vzz is the tensor's principal value of largest size. A coupling is the size of eQVzz/h, for the isotope's tabulated quadrupole moment Q (Stone, IAEA, INDC(NDS)-0833, 2021)."], "caution": "Some of these results are doubtful; see the notes after them.", "values": {"sites": {"Y": {"Vzz_1e21_V_per_m2": 2.14, "asymmetry": 0.0}, "Ru": {"Vzz_1e21_V_per_m2": 1.57, "asymmetry": 0.0, "Vzz_axis": "along c", "isotope": "101Ru", "quadrupole_coupling_size_MHz": 17.5, "highest_NQR_line_MHz": 5.25}, "Ag": {"Vzz_1e21_V_per_m2": -0.85, "asymmetry": 0.0}}}, "structure": {"cell": {"a": 3.513, "c": 16.689}, "sites": [["Y", "4e", 0, 0, 0.4025], ["Ru", "2a", 0, 0, 0], ["Ag", "4e", 0, 0, 0.2082]], "relaxed_in": "r²SCAN", "starting_structure": "a guess, made by putting other elements into another crystal's structure, and relaxing or resizing it with learned potentials"}, "ground_state": {"method": "r²SCAN", "program": "dft", "energy_above_hull_meV_per_atom": 0, "magnetic_order": "none"}, "notes_on_the_results": {"notes": ["By Löwdin's projections, Ru's d orbitals hold 7.53 electrons, and dxy + dx²−y² − (dxz + dyz)/2 − dz² is −0.09, with z along the axis of Vzz. These counts move charge from anions to cations, so they compare only between sites with like neighbours, and to about 0.03 electron. A positive imbalance makes Vzz more positive, but uneven p orbitals, which aren't counted, often outweigh it.", "At Y and Ag, a coarser mesh of k-points may change the gradient by up to a quarter, or by 0.04 × 10²¹ V/m² where it is small."]}, "run_times": {"this_property": ["r²SCAN single point with electric field gradients, 2 runs (5 atoms): 15 s (1,944 k-points) and 32 s (3,888 k-points) on 4 vCPUs (AMD EPYC).", "r²SCAN single point (5 atoms, 800 k-points): 12 s on 4 vCPUs (AMD EPYC).", "Together these used 3.9 vCPU-minutes."]}}